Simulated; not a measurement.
{"material": "amorphous Ge₁₆Se₈₄", "nominal_atomic_percent": {"Ge": 16.0, "Se": 84.0}, "how_its_cells_were_made": "A learned potential (a NEP) cooled 6 melts of about 100 atoms (starting temperature 1200 K) at 0.7 K/ps, under 0.3 GPa, and another, PET-MAD, annealed them. VASP, in r²SCAN+rVV10 without spin, then relaxed each glass's atoms and volume at 0 K. The melts were cooled under a load, which was chosen to bring six trial glasses near their measured densities. So fast a quench leaves more disorder than a real glass has, and the composition may really crystallise or unmix.", "cell": "Number 4 of 6. One cell's values scatter about the glass's.", "atoms_in_the_cell": {"Ge": 16, "Se": 84}, "structure": {"method": "A learned potential's quench, last relaxed in r²SCAN+rVV10 by our DFT code.", "cubic_cell_side_angstrom": 14.692, "positions_angstrom": {"Ge": [[3.08, 6.52, 10.98], [2.1, 11.19, 0.22], [8.58, 2.41, 13.51], [3.93, 10.84, 6.75], [10.51, 13.76, 4.26], [12.02, 2.17, 5.98], [3.25, 10.84, 3.54], [3.81, 4.65, 3.69], [5.96, 3.13, 5.87], [7.51, 2.1, 10.77], [7.44, 0.66, 8.08], [12.75, 4.73, 3.64], [10.31, 10.16, 4.64], [5.56, 12.35, 9.42], [2.51, 7.6, 14.2], [13.56, 1.1, 9.13]], "Se": [[6.94, 10.79, 0.31], [13.49, 11.37, 4.91], [5.07, 10.11, 8.68], [3.39, 4.69, 9.49], [4.49, 2.28, 0.39], [2.03, 9.41, 6.69], [3.5, 13.52, 9.03], [12.92, 8.47, 12.03], [0.11, 14.25, 11.97], [7.42, 12.96, 8.06], [1.91, 3.14, 10.47], [12.4, 6.21, 1.78], [5.22, 10.55, 4.79], [5.23, 7.21, 11.64], [5.88, 3.54, 3.54], [11.91, 3.5, 14.18], [5.93, 11.88, 11.72], [14.57, 6.04, 4.49], [4.88, 14.58, 0.74], [14.06, 1.8, 4.77], [2.39, 3.22, 4.97], [3.63, 11.21, 11.76], [9.02, 10.4, 13.89], [8.85, 12.08, 4.51], [4.73, 8.34, 13.66], [10.32, 10.99, 10.2], [10.53, 7.62, 2.1], [2.77, 4.68, 1.55], [11.81, 10.77, 6.41], [6.26, 14.3, 2.53], [7.27, 0.63, 12.62], [2.66, 12.75, 13.21], [9.76, 12.53, 13.38], [4.54, 6.19, 6.73], [4.07, 6.86, 4.52], [11.45, 9.75, 2.57], [12.39, 2.93, 8.2], [2.42, 13.06, 3.36], [0.76, 12.37, 1.82], [9.85, 0.73, 2.68], [9.27, 1.51, 9.3], [7.99, 4.11, 11.93], [2.49, 1.91, 13.97], [12.07, 9.73, 13.97], [8.83, 9.15, 10.55], [3.79, 13.23, 6.74], [8.94, 8.25, 5.06], [6.45, 7.49, 2.11], [13.85, 1.65, 11.44], [7.06, 6.58, 0.05], [12.34, 13.68, 9.27], [12.9, 12.83, 12.02], [9.03, 5.33, 0.43], [0.86, 0.71, 7.9], [3.98, 10.31, 1.35], [1.86, 5.77, 12.86], [8.38, 14.16, 1.38], [12.5, 12.9, 3.31], [10.8, 0.14, 6.36], [13.42, 2.64, 2.67], [0.94, 9.37, 13.96], [8.22, 3.2, 1.01], [11.33, 6.8, 11.96], [13.86, 6.98, 7.66], [1.86, 8.31, 9.99], [14.6, 6.91, 9.82], [10.81, 1.67, 13.19], [7.71, 8.98, 6.92], [1.49, 9.45, 4.36], [6.66, 5.19, 6.9], [12.67, 4.84, 12.42], [14.68, 13.49, 6.66], [9.05, 7.91, 8.62], [1.98, 6.91, 1.72], [7.57, 1.4, 5.84], [3.08, 1.52, 11.71], [0.57, 5.31, 6.59], [3.82, 2.46, 6.71], [14.12, 12.29, 8.56], [13.26, 11.71, 14.23], [7.53, 9.61, 2.26], [5.68, 1.71, 9.3], [10.93, 4.09, 5.04], [9.08, 12.74, 11.1]]}}, "density": {"method": "The volume that VASP's r²SCAN+rVV10 gave after the learned potential's quench.", "known_error": "It was about 4% under the measured density in 32 chalcogenide glasses and films.", "g_per_cm3": 4.08}, "thermal_conductivity": {"method": "Calculated by the harmonic theory of Allen and Feldman, in r²SCAN+rVV10 without spin, by our plane-wave PAW DFT code. That relaxed the cell's atoms again at its volume, to 0.003 eV/Å, and found its force constants by perturbation theory, at 300 eV and Γ. They were interpolated to 4×4×4 wavevectors, with the long-ranged forces of the Born charges. A mode's diffusivity sums its couplings to the others by the heat flux, and we gave that sum's delta function a Gaussian's standard deviation of 0.36 meV, which is four spacings of the lower half of the modes. The modes have Bose–Einstein statistics, and the structure is frozen at every temperature. Anharmonicity, the long free paths of sound waves, any electrons' heat and a film's interfaces are left out.", "known_error": "It usually reads low, and it failed its check on changes. For about 35 chalcogenide glasses and films at room temperature, it gave a median of about 0.75 of the measured value, and 0.6 to 1.15 for eight in ten. Most bulk selenides read about 0.7, as did Ge₂Sb₂Te₅, the best-measured film, while one laboratory's films and two Te-rich glasses mostly read high. It followed the changes among bulk Ge–Ga–Se glasses, but among like tellurides it did worse than assuming none. Other temperatures are unchecked, and many such glasses soften or crystallise below 600 K.", "at_300_k_w_per_m_k": 0.125, "along_x_y_and_z_at_300_k_w_per_m_k": [0.106, 0.119, 0.15], "by_temperature_w_per_m_k": {"100 K": 0.114, "150 K": 0.12, "200 K": 0.123, "250 K": 0.124, "300 K": 0.125, "400 K": 0.126, "500 K": 0.126, "600 K": 0.127}}, "dielectric_response": {"method": "Perturbation theory in r²SCAN+rVV10 by our DFT code, on one shifted k-point, with the ions' part from the harmonic modes at Γ. One soft mode can dominate that part in a cell.", "known_error": "These weren't checked against measurements, and defect levels in a quenched cell's gap can inflate them. In 99 chalcogenide cells the electronic constant was a median 6% above that of a method in VASP, and the static one 9%.", "electronic_dielectric_constant": 6.63, "static_dielectric_constant": 8.82, "mean_born_charges_e": {"Ge": 2.29, "Se": -0.44}}, "run_times": ["r²SCAN+rVV10 relaxation, perturbation theory with a field and Allen–Feldman sums in our DFT code (100 atoms): 1,273 s on 16 vCPUs (AMD EPYC)."]}